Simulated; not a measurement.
{"formula": "Sc2FePtC", "space_group": "P4/mmm", "property": "orbital make-up of the electronic states", "method": {"name": "r²SCAN, with Löwdin's projections of the states", "program": "our DFT code", "known_error": "In our tests on 61 crystals, our DFT code and VASP agreed within 0.05 eV on a centre and 1 point on a share nine times in ten, but another choice of orbitals often changes a share by 10 to 60% of itself, and typically moves a centre by 0.1 eV, or by 0.3 for an early metal's d and 0.7 for a metal's p."}, "notes": ["Our DFT code projects the states on free atoms' orbitals, made orthogonal by Löwdin's method, and our own script averages over energy, so counts and shares are approximate.", "A shell's centre is the mean energy of the middle 80% of its filled states, over all its element's atoms, and its marks are the means around their 10% and 90% points. Its count includes its share of the bonds, so a formally empty shell has one too.", "Energies are from the Fermi level, and states are counted down to −12 eV, or −17 for Sc 3d and C 2p. A shell may have gaps between its marks, so its centre is a mean and needn't be a level. Weight in a distant band can pull a mark far out, and the centre too.", "Densities of states are of both spins, and are converged to about 5%, except beside narrow peaks and in dips. Those at the Fermi level are averaged over about 0.1 eV, so beside a steep edge they take in its tail.", "The rest of the states lies in shells that aren't named, such as most elements' outer s, or in no orbital, as between the atoms. Most metals' empty p shells aren't projected on, so their neighbours' counts and shares take in part of that weight.", "The d shell of Sc is wide enough to take in part of the neighbours' states, so its weight in the filled states and at the Fermi level can be too high.", "These states are calculated without spin–orbit coupling, which would split Pt 5d.", "The remaining notes are on the crystal's structure and ground state.", "r²SCAN puts the magnetic metals Cr, Fe and Co too low in energy beside many of their compounds, so one that has been made can seem unstable, most of all where that element is among its competing phases.", "r²SCAN can give a metal moments that are too large, or that the real one lacks, and can choose the wrong order."], "structure": {"cell": {"a": 4.542, "c": 3.643}, "sites": [["Sc", "2e", 0, 0.5, 0.5], ["Fe", "1a", 0, 0, 0], ["Pt", "1c", 0.5, 0.5, 0], ["C", "1b", 0, 0, 0.5]], "relaxed_in": "r²SCAN", "starting_structure": "a calculated one from the Alexandria database"}, "values": {"filled_shells": {"Sc 3d": {"electrons_per_atom": 1.8, "centre_eV": -2.48, "lower_mark_eV": -5.9, "upper_mark_eV": -0.3}, "Fe 3d": {"electrons_per_atom": 6.7, "centre_eV": -2.31, "lower_mark_eV": -4.7, "upper_mark_eV": -0.5}, "Pt 5d": {"electrons_per_atom": 9.1, "centre_eV": -3.19, "lower_mark_eV": -4.0, "upper_mark_eV": -1.9}, "C 2p": {"electrons_per_atom": 3.6, "centre_eV": -3.39, "lower_mark_eV": -5.4, "upper_mark_eV": -1.2}}, "states_at_the_fermi_level_per_eV_per_atom": 0.6, "mean_states_per_eV_per_atom_in_ranges_from_the_fermi_level": {"−1.5 to 0 eV": 0.64, "−0.3 to 0 eV": 0.6, "0 to 0.3 eV": 0.42, "0 to 1.5 eV": 0.53}, "shares_at_the_fermi_level_percent": {"Sc 3d": 43, "Fe 3d": 22, "Pt 5d": 7, "C 2p": 5, "the rest": 22}, "states_at_the_fermi_level_per_eV_per_atom_of_its_element": {"Sc 3d": 0.65, "Fe 3d": 0.65, "Pt 5d": 0.22, "C 2p": 0.15}}, "ground_state": {"method": "r²SCAN", "program": "our DFT code", "energy_above_hull_meV_per_atom": 55, "magnetic_order": "antiferromagnetic"}, "notes_on_the_results": {"notes": ["Within 1.5 eV of the Fermi level the density of states, per eV and atom and averaged over about 0.1 eV, is highest (0.98) at −0.50 eV. Within 1.5 eV of the Fermi level it is lowest (0.29) at +0.40 eV."]}, "run_times": {"this_property": ["Our DFT code, r²SCAN single point with density of states (10 atoms, 320 k-points, 2,025-point k-mesh for the density of states, spin-polarised): 21 s on 16 vCPUs (AMD EPYC)."]}}